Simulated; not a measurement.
{"formula": "InAs0.111Sb0.889", "space_group": "F-43m", "property": "random alloy", "of": {"alloy": "InAs1-xSbx", "x": 0.889}, "method": {"name": "r²SCAN+rVV10 on a special quasirandom cell of 90 atoms, at 0 K and without the entropy of mixing; the gap is HSE06's without spin–orbit coupling, self-consistent on one k-point, plus what a dense mesh adds in the end members, and with degenerate band edges averaged", "program": "The DFT code, and icet 4.0 for the arrangement", "known_error": "In our tests on 14 alloys of tetrahedral semiconductors, the gap (with spin–orbit coupling, where that was calculated) was on average 0.2 eV narrower than the measured one (mostly at low temperature); outside the nitrides the bowing was on average 0.1 eV off, and usually too small; and six alloys' interaction parameters lay on average 0.03 eV from those fitted to phase diagrams, usually above."}, "notes": ["The distances are means over each shared site's 4 nearest atoms.", "The formation energy is relative to fcc In, rhombohedral Sb and grey As.", "Our list of phases has no other structure of this formula, so none was compared."], "structure": {"cell": {"a": 6.472}, "sites": [["In", "4a", 0, 0, 0], [{"As": 0.111, "Sb": 0.889}, "4c", 0.25, 0.25, 0.25]], "relaxed_in": "r²SCAN+rVV10", "starting_structure": "one between the relaxed InAs and InSb, both begun in the structure of InAs, which is a measured one from the Crystallography Open Database"}, "values": {"band_gap_eV": 0.31, "band_gap_with_spin_orbit_eV": 0.09, "gap_type": "direct", "valence_top_at": "Γ", "conduction_bottom_at": "Γ", "bowing_at_this_x_eV": 0.66, "end_members_gaps_in_this_structure_eV": {"InAs": 0.43, "InSb": 0.37}, "mixing_energy_meV_per_atom": 6.0, "interaction_parameter_eV_per_shared_site": 0.122, "formation_energy_eV_per_atom": -0.213, "density_g_per_cm3": 5.67, "volume_Å3_per_atom": 33.89, "volume_above_vegards_law_percent": 0.0, "mean_nearest_neighbour_distances_Å": {"In–As": 2.67, "In–Sb": 2.82}}, "ground_state": {"method": "r²SCAN+rVV10", "program": "dft", "energy_above_hull_meV_per_atom": 6}, "notes_on_the_results": {"notes": ["The gap with spin–orbit coupling is HSE06's, less the 0.22 eV by which the coupling raises the valence top in r²SCAN+rVV10 in this cell.", "The structure is the supercell's average, in InAs's symmetry, and the atoms lie up to 0.20 Å from its sites. A learned potential took the relaxation's first steps, and DFT finished it."]}, "run_times": {"this_property": ["The learned potential PET-MAD, first guess at the structure, which DFT may not use, 2 runs (2 atoms): 10 to 11 s each on 4 vCPUs.", "r²SCAN+rVV10 single point, 10 runs (2 atoms): from 1 s (6×6×6 k-mesh, light settings) to 12 s (6×6×6 k-mesh, spin-polarised) on 4 vCPUs, summing to 44 s.", "r²SCAN+rVV10 relaxation, 2 runs (2 atoms, 4 steps): 8 s (11×11×11 k-mesh) and 22 s (12×12×12 k-mesh) on 4 vCPUs.", "r²SCAN+rVV10 relaxation (90 atoms, 2×2×2 k-mesh, 4 steps): 45 min on 16 vCPUs (AMD EPYC).", "r²SCAN+rVV10 single point with band energies, 8 runs (2 atoms): from 2 s (7×7×7 k-mesh, bands at 2 k-points) to 5 s (7×7×7 k-mesh, bands at 8 k-points) on 4 vCPUs, summing to 25 s.", "r²SCAN+rVV10 single point with band energies (90 atoms, 1 k-point, bands at 5 k-points): 14 min on 16 vCPUs (AMD EPYC).", "The learned potential PET-MAD, relaxations of the shaken end members, with the choice of their supercell (90 atoms): 35 s on 4 vCPUs (Intel Xeon).", "HSE06 single point with band energies, 4 runs (2 atoms, bands at 2 k-points): from 12 s (45 k-points) to 21 s (7×7×7 k-mesh) on 16 vCPUs, summing to 64 s.", "icet and the learned potential PET-MAD, search for a special quasirandom structure, and its relaxation to start DFT from (90 atoms): 40 s on 4 vCPUs (AMD EPYC).", "r²SCAN+rVV10+SOC single point with band energies, 2 runs (2 atoms, 45 k-points, bands at 2 k-points): 7 to 9 s each on 4 vCPUs (AMD EPYC).", "r²SCAN+rVV10+SOC single point with band energies (90 atoms, 1 k-point, bands at 1 k-point): 39 min on 32 vCPUs (Intel Xeon).", "HSE06 single point with unfolded bands (90 atoms, 1 k-point, bands at 2 k-points): 22 min on 32 vCPUs (AMD EPYC).", "Together these used 49 vCPU-hours.", "Its runs, timed or not, include those on its pure end members."]}}